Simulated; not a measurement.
{"material": "amorphous SiO₂/largely crystalline HfO₂ with an oxide layer of 50% Tb and 50% W", "family": "dipole layers between amorphous silica and largely crystalline hafnia", "design": {"dopant": "W", "codopant": "Tb", "share": 50}, "added_cations_1e14_per_cm2": {"Tb": 3.63, "W": 3.63}, "method": "Learned potentials made this structure. NEP89 quenched the two films, and PET-MAD relaxed them, and then, with every mass set to 25 u, melted the middle of the stack at 5000 K, held it at 3200 K for 4.5 ps, cooled it to 1400 K in 9 ps and then to 100 K, and relaxed it. r²SCAN in our DFT code at 500 eV (PAW, Γ point, dipole correction) then relaxed it for up to 12 steps, towards 0.12 eV/Å. Atoms tagged 0 stayed where the potentials put them, and those tagged 2 moved as one body. The undoped stacks' and crystalline oxides' values were calculated beforehand in our DFT code, with the same PAW files. A threshold shift is the vacuum step of a blank, which is the same stack with a layer of HfO₂, less this stack's. The learned potential is poor for open 4f shells, so it melted Y in place of Tb, and only the DFT relaxation tells the two apart. There Tb is trivalent, with its 4f electrons held in the core, so their levels are left out of the gap.", "check_against_measurements": "This method missed its check: for six elements, differences between mean shifts were 0.32 V off, where 0.25 was allowed and predicting no change gives 0.44. That supports a large change's direction, and not its size. The other quantities are unchecked. No measured shift was compared for Tb. No measured shift was compared for W.", "limits": "There is no silicon channel, gate metal or fixed charge, and the layer was put at the interface by hand. The potentials have no explicit long-range electrostatics. PET-MAD's energies favour large dipoles more than r²SCAN's do, so it probably exaggerates differences between layers. The slab's free faces can set its gap. The melt's height is fixed by an assumed volume for each oxide, which the added thickness mostly repeats.", "note": "This is one small glass. Its step scatters from glass to glass by 0.6 to 1.2 V, depending on the layer, so only the mean of many is a prediction. A state's shares are as our DFT code divides it among the atoms, and another division would give other shares.", "caution": "Some of these results are doubtful; see the notes after them.", "zero_of_the_shifts": "The blank only adds HfO₂ to HfO₂, which should shift nothing, yet its vacuum step lies 0.26 ± 0.05 V from that of the stack with no layer, for an unknown cause. So the zero of these shifts is unsure by about that much, and those from the blank were mostly more negative than the measured ones. This layer's mean shift is negative from the blank and positive from the stack with no layer, so the calculation doesn't show which way it moves a threshold.", "threshold_shift_of_all_cells_V": {"mean": -0.208, "standard_error": 0.063, "cells": 125, "mean_from_the_stack_with_no_layer": 0.048}, "r2SCAN": {"vacuum_step_hafnia_less_silica_eV": -0.331, "slab_gap_eV": 3.342, "highest_filled_state_shares": {"O": 0.95, "Si": 0.0, "Hf": 0.03, "W": 0.0, "Tb": 0.02}, "lowest_empty_state_shares": {"O": 0.38, "Si": 0.01, "Hf": 0.02, "W": 0.55, "Tb": 0.03}, "threshold_shift_V": -1.051, "largest_force_left_eV_per_angstrom": 0.105, "dopants": {"Tb": {"effective_coordination_number": 5.72, "oxygen_bond_angstrom": 2.278, "share_of_its_oxygens_on_Si": 0.04, "share_of_its_oxygens_on_Hf": 0.61}, "W": {"effective_coordination_number": 4.26, "oxygen_bond_angstrom": 1.816, "share_of_its_oxygens_on_Si": 0.11, "share_of_its_oxygens_on_Hf": 0.37}}, "Si_O_Si_bridges": 47, "oxygens_on_one_Si": 2, "O_O_bonds": 0}, "structure_from_the_learned_potentials": {"cell_angstrom": [10.5, 10.5, 30.0], "elements": "O O O O O O O O Si O Si O O O Si O Si O O Si O Si O O Si Si Si O O O Si O O O Si O Si O O O Si O O O O O O O O Si Si Si Si O Si O O O O Si O O Si O Si O Si O O O Si Si Hf O O Hf Hf O O O O Hf O O O O O Hf O Hf O O O O Hf O O Hf O Hf O Hf O O O O O O Hf O O O O Hf Hf Hf O Hf O O Hf O O O Hf O Hf O O O Hf Hf O O Hf O Hf O O O Hf O Hf O O W Tb O O W O O W O O O O O Tb O O Tb O O O O O Tb W O", "tags": "00101010110110110010100000011110010101010110100010100010111100111010101121212222121221211112112121121212221122221211212211212212212211211112121111111111111111111111111111", "positions_angstrom": [[5.346, 7.885, 5.542], [6.791, 5.822, 5.942], [7.789, 0.746, 12.483], [0.037, 2.566, 6.758], [6.333, 6.04, 12.074], [3.437, 4.273, 8.177], [8.836, 5.461, 12.201], [1.665, 0.792, 5.789], [2.843, 9.615, 10.534], [7.247, 1.991, 10.25], [1.586, 2.216, 6.552], [7.335, 4.858, 10.036], [4.896, 8.114, 12.428], [2.336, 8.826, 7.288], [8.024, 0.799, 9.461], [1.701, 3.362, 9.972], [7.77, 0.373, 6.39], [4.191, 5.452, 5.918], [7.289, 3.481, 12.374], [1.474, 7.513, 7.764], [5.385, 1.859, 12.24], [8.383, 5.905, 6.212], [7.542, 0.557, 7.986], [5.347, 9.317, 7.738], [9.937, 8.491, 6.002], [5.214, 8.133, 8.853], [2.143, 9.734, 5.927], [0.63, 4.127, 12.206], [3.559, 0.281, 11.372], [3.894, 8.77, 9.644], [0.161, 0.31, 10.629], [5.153, 6.782, 7.937], [8.458, 3.424, 8.077], [2.827, 2.695, 12.296], [2.932, 2.97, 8.992], [1.492, 10.28, 9.848], [5.375, 6.476, 6.34], [7.543, 8.431, 12.269], [8.534, 5.994, 7.837], [3.028, 6.313, 11.993], [9.028, 3.075, 6.579], [0.596, 1.536, 11.613], [9.884, 4.851, 9.87], [8.937, 9.77, 6.091], [0.485, 6.641, 11.516], [9.098, 7.178, 5.465], [3.725, 9.862, 5.486], [1.899, 6.135, 6.985], [9.649, 0.944, 9.526], [8.52, 4.809, 8.947], [6.242, 7.626, 11.696], [2.922, 4.879, 6.746], [5.168, 9.394, 6.109], [10.449, 7.977, 7.456], [8.209, 9.815, 11.778], [0.84, 8.941, 5.223], [6.199, 7.763, 10.068], [2.153, 8.619, 11.59], [7.636, 9.955, 10.26], [1.403, 2.903, 11.477], [6.382, 10.398, 5.676], [2.355, 1.893, 7.938], [1.952, 7.108, 11.044], [4.093, 2.412, 9.97], [6.953, 1.987, 11.859], [8.192, 1.866, 5.882], [3.997, 1.808, 11.483], [2.261, 3.598, 5.954], [1.791, 7.154, 9.369], [8.988, 4.465, 5.727], [10.207, 5.268, 11.411], [7.405, 4.929, 11.668], [3.879, 2.402, 24.352], [9.257, 7.585, 20.962], [2.59, 4.155, 24.722], [5.359, 7.664, 19.473], [1.214, 4.153, 23.252], [0.091, 9.404, 22.956], [7.871, 5.897, 22.762], [7.866, 9.398, 22.761], [4.011, 4.102, 20.91], [3.876, 9.402, 24.353], [3.617, 3.029, 18.768], [5.344, 5.902, 22.954], [5.03, 7.652, 24.773], [9.53, 6.047, 18.987], [2.617, 9.402, 22.77], [5.322, 4.193, 19.266], [4.966, 4.718, 17.222], [3.11, 5.863, 17.398], [7.674, 8.09, 16.839], [7.835, 7.65, 24.714], [6.762, 0.597, 21.079], [4.143, 5.943, 19.224], [1.213, 7.654, 23.254], [6.74, 7.598, 21.082], [2.585, 0.652, 24.724], [2.811, 9.533, 20.631], [1.678, 5.934, 19.073], [3.881, 5.902, 24.35], [9.16, 0.972, 20.058], [6.465, 4.153, 23.247], [6.69, 5.94, 18.996], [10.276, 7.654, 24.777], [5.032, 4.152, 24.775], [2.587, 7.655, 24.726], [1.452, 7.664, 21.094], [6.428, 2.401, 19.127], [9.124, 9.402, 24.345], [2.621, 5.906, 22.769], [0.094, 2.404, 22.956], [5.34, 9.404, 22.957], [1.451, 4.147, 21.066], [9.126, 2.403, 24.346], [5.547, 0.488, 19.085], [0.032, 0.433, 18.592], [5.027, 0.653, 24.777], [2.715, 2.408, 20.638], [7.834, 0.654, 24.71], [10.274, 0.653, 24.774], [0.21, 7.6, 19.486], [4.184, 9.318, 19.026], [7.837, 4.155, 24.723], [6.709, 9.298, 19.248], [6.457, 0.654, 23.245], [7.868, 2.411, 22.762], [8.137, 9.362, 20.636], [0.097, 5.905, 22.961], [10.279, 4.151, 24.776], [1.529, 9.431, 18.988], [1.211, 0.653, 23.252], [9.126, 5.901, 24.348], [9.533, 9.191, 19.125], [3.995, 0.901, 17.608], [6.46, 7.654, 23.244], [3.96, 7.715, 20.943], [2.847, 5.856, 20.764], [1.544, 0.638, 21.166], [1.955, 4.065, 16.96], [2.619, 2.4, 22.77], [8.108, 5.862, 20.534], [5.342, 2.404, 22.957], [7.852, 2.415, 20.648], [6.665, 4.223, 21.042], [1.37, 2.14, 18.997], [8.939, 3.159, 16.056], [3.136, 9.144, 17.004], [4.688, 7.458, 17.309], [2.857, 5.782, 14.661], [7.791, 9.827, 16.4], [9.572, 2.756, 17.711], [5.338, 6.583, 14.571], [2.691, 2.135, 17.27], [9.395, 0.046, 16.96], [7.703, 9.768, 14.696], [3.102, 2.339, 15.52], [1.988, 7.412, 16.988], [4.026, 0.815, 20.501], [0.261, 4.183, 19.071], [9.838, 9.777, 11.592], [1.49, 0.773, 16.965], [6.443, 6.208, 16.561], [8.074, 4.716, 16.11], [9.111, 3.987, 20.495], [6.352, 0.159, 17.123], [7.853, 1.93, 15.542], [3.31, 8.486, 14.642], [1.911, 3.873, 14.595], [3.87, 7.099, 13.738], [10.346, 3.306, 14.931]]}, "structure_after_r2SCAN": {"cell_angstrom": [10.5, 10.5, 30.0], "elements": "O O O O O O O O Si O Si O O O Si O Si O O Si O Si O O Si Si Si O O O Si O O O Si O Si O O O Si O O O O O O O O Si Si Si Si O Si O O O O Si O O Si O Si O Si O O O Si Si Hf O O Hf Hf O O O O Hf O O O O O Hf O Hf O O O O Hf O O Hf O Hf O Hf O O O O O O Hf O O O O Hf Hf Hf O Hf O O Hf O O O Hf O Hf O O O Hf Hf O O Hf O Hf O O O Hf O Hf O O W Tb O O W O O W O O O O O Tb O O Tb O O O O O Tb W O", "tags": "00101010110110110010100000011110010101010110100010100010111100111010101121212222121221211112112121121212221122221211212211212212212211211112121111111111111111111111111111", "positions_angstrom": [[5.346, 7.885, 5.542], [6.791, 5.822, 5.942], [7.782, 0.69, 12.438], [0.037, 2.566, 6.758], [6.279, 5.976, 12.025], [3.437, 4.273, 8.177], [8.801, 5.436, 12.182], [1.665, 0.792, 5.789], [2.832, 9.568, 10.543], [7.217, 1.946, 10.241], [1.586, 2.216, 6.552], [7.329, 4.822, 10.021], [4.854, 8.061, 12.347], [2.336, 8.826, 7.288], [8.013, 0.761, 9.469], [1.677, 3.368, 9.93], [7.77, 0.373, 6.39], [4.191, 5.452, 5.918], [7.277, 3.436, 12.352], [1.474, 7.513, 7.764], [5.364, 1.818, 12.223], [8.383, 5.905, 6.212], [7.542, 0.557, 7.986], [5.347, 9.317, 7.738], [9.937, 8.491, 6.002], [5.214, 8.133, 8.853], [2.143, 9.734, 5.927], [0.592, 4.099, 12.15], [3.518, 0.256, 11.37], [3.883, 8.753, 9.628], [0.142, 0.261, 10.624], [5.153, 6.782, 7.937], [8.458, 3.424, 8.077], [2.795, 2.684, 12.24], [2.932, 2.97, 8.992], [1.466, 10.201, 9.856], [5.375, 6.476, 6.34], [7.559, 8.322, 12.19], [8.534, 5.994, 7.837], [3.01, 6.19, 11.837], [9.028, 3.075, 6.579], [0.583, 1.514, 11.568], [9.882, 4.857, 9.854], [8.937, 9.77, 6.091], [0.454, 6.636, 11.506], [9.098, 7.178, 5.465], [3.725, 9.862, 5.486], [1.899, 6.135, 6.985], [9.637, 0.897, 9.518], [8.52, 4.809, 8.947], [6.215, 7.568, 11.665], [2.922, 4.879, 6.746], [5.168, 9.394, 6.109], [10.449, 7.977, 7.456], [8.192, 9.742, 11.767], [0.84, 8.941, 5.223], [6.205, 7.737, 10.04], [2.168, 8.544, 11.591], [7.631, 9.904, 10.241], [1.376, 2.884, 11.419], [6.382, 10.398, 5.676], [2.355, 1.893, 7.938], [1.922, 7.058, 10.997], [4.078, 2.382, 9.959], [6.936, 1.937, 11.854], [8.192, 1.866, 5.882], [3.974, 1.778, 11.472], [2.261, 3.598, 5.954], [1.763, 7.141, 9.346], [8.988, 4.465, 5.727], [10.174, 5.267, 11.399], [7.377, 4.885, 11.652], [3.562, 2.168, 24.05], [8.948, 7.35, 20.656], [2.273, 3.921, 24.42], [5.047, 7.444, 19.198], [0.896, 3.92, 22.95], [-0.226, 9.17, 22.653], [7.554, 5.663, 22.459], [7.548, 9.165, 22.459], [3.706, 3.871, 20.646], [3.559, 9.168, 24.05], [3.302, 2.831, 18.5], [5.027, 5.669, 22.652], [4.713, 7.418, 24.471], [9.223, 5.834, 18.677], [2.3, 9.168, 22.467], [5.013, 3.958, 18.994], [4.67, 4.495, 16.942], [2.847, 5.694, 17.121], [7.423, 7.885, 16.594], [7.518, 7.416, 24.411], [6.455, 0.365, 20.767], [3.862, 5.711, 18.967], [0.896, 7.421, 22.952], [6.431, 7.363, 20.786], [2.268, 0.418, 24.422], [2.51, 9.317, 20.339], [1.391, 5.734, 18.77], [3.564, 5.668, 24.048], [8.853, 0.778, 19.74], [6.148, 3.919, 22.945], [6.397, 5.71, 18.708], [9.959, 7.42, 24.475], [4.715, 3.918, 24.472], [2.27, 7.421, 24.423], [1.129, 7.434, 20.796], [6.122, 2.181, 18.837], [8.807, 9.168, 24.043], [2.304, 5.672, 22.466], [-0.223, 2.17, 22.654], [5.023, 9.17, 22.655], [1.134, 3.921, 20.753], [8.809, 2.169, 24.043], [5.28, 0.26, 18.822], [-0.241, 0.219, 18.316], [4.71, 0.419, 24.474], [2.412, 2.182, 20.355], [7.517, 0.421, 24.408], [9.957, 0.419, 24.472], [-0.09, 7.376, 19.182], [3.912, 9.119, 18.758], [7.52, 3.921, 24.42], [6.433, 9.057, 18.952], [6.14, 0.42, 22.942], [7.551, 2.177, 22.46], [7.839, 9.13, 20.342], [-0.22, 5.671, 22.659], [9.962, 3.917, 24.474], [1.257, 9.203, 18.678], [0.894, 0.42, 22.95], [8.809, 5.667, 24.046], [9.261, 8.993, 18.865], [3.737, 0.711, 17.335], [6.143, 7.42, 22.942], [3.639, 7.498, 20.648], [2.534, 5.621, 20.47], [1.218, 0.401, 20.854], [1.677, 3.871, 16.7], [2.302, 2.166, 22.468], [7.81, 5.635, 20.237], [5.024, 2.17, 22.654], [7.544, 2.196, 20.352], [6.356, 4.0, 20.744], [1.089, 1.906, 18.702], [8.702, 2.938, 15.731], [2.826, 8.968, 16.746], [4.396, 7.241, 17.067], [2.752, 5.675, 14.522], [7.524, 9.612, 16.157], [9.315, 2.495, 17.38], [5.227, 6.451, 14.403], [2.426, 1.912, 16.996], [9.141, -0.186, 16.669], [7.411, 9.584, 14.451], [2.87, 2.151, 15.262], [1.681, 7.204, 16.696], [3.716, 0.6, 20.215], [-0.022, 3.964, 18.751], [9.827, 9.731, 11.59], [1.23, 0.552, 16.67], [6.232, 5.958, 16.376], [7.838, 4.493, 15.829], [8.794, 3.76, 20.155], [6.106, -0.027, 16.871], [7.62, 1.727, 15.17], [3.18, 8.363, 14.483], [1.706, 3.766, 14.445], [3.766, 6.981, 13.592], [10.118, 3.124, 14.626]]}, "notes_on_the_results": {"known_limit": "Where our DFT code holds a lanthanide's 4f shell in the core, it uses pslibrary's PAW files with an added f projector. That projector was set by agreement with VASP, so a repeat in VASP isn't wholly independent. "}, "run_times": ["melt and quench of 2 cells with the learned potential PET-MAD, 64 runs (170 atoms): 2,822 to 5,839 s each on 4 vCPUs (AMD EPYC, Intel Xeon).", "r²SCAN relaxation in our DFT code, 128 runs (170 atoms): 163 to 1,241 s each on 16 vCPUs (AMD EPYC, Intel Xeon).", "HSE06 single point in our DFT code, 3 runs (170 atoms): 606 to 1,069 s each on 16 vCPUs (AMD EPYC, Intel Xeon)."]}